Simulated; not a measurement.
{"formula": "AgPb4O4Cl", "space_group": "P4/n", "property": "phonon spectrum", "method": {"name": "harmonic phonons by finite displacements in r²SCAN+rVV10", "program": "The DFT code for the forces and phonopy 4.13 for the interpolation, with our own scripts for the force constants and sums", "known_error": "In our tests of r²SCAN on insulators without moments, the highest optical frequency at Γ, without any longitudinal shift, was typically 1.3% from the measured one (91 crystals) and the entropy at 298 K 1.2% (62), with nine in ten within about 6 and 4%, but one soft polar mode was 30% too low."}, "notes": ["The force constants are from frozen waves at 6 distinct wavevectors, on a superlattice that is at least 12 Å across.", "The LO–TO splitting is from Born charges and ε∞ found by perturbation theory with r²SCAN.", "The sums over the modes are given whether or not the crystal survives to each temperature, and leave out anharmonicity and thermal expansion.", "An instability between the calculated wavevectors could be missed, as could a weak one to a uniform strain.", "The Debye temperature is that of a Debye spectrum with the same mean frequency, and can lie far from the usual one, which rests on the sound waves.", "The dispersion's lines are in the reciprocal axes of the conventional cell, and run from Γ up to the wave that doubles the primitive cell. A point with * is interpolated, which is least sure for the lowest branches, and can make a real mode imaginary. At ζ = 0 the longitudinal modes have their shift for that direction.", "The vibrations are calculated without spin–orbit coupling, which can shift them with such heavy atoms.", "The remaining notes are on the crystal's structure and ground state.", "r²SCAN+rVV10 puts Cu's and Ag's filled d levels too high, so such a compound's gap is typically 0.8 to 1.5 eV too narrow, and can close.", "With spin–orbit coupling a gap in r²SCAN+rVV10 is usually too narrow, so it needn't be nearer the real one than the gap without."], "caution": "Some of these results are doubtful; see the notes after them.", "values": {"has_imaginary_modes": false, "highest_frequency_cm-1": 559, "optical_frequencies_at_gamma_cm-1": [37, 37, 43, 49, 50, 53, 53, 53, 64, 70, 70, 74, 76, 76, 77, 80, 86, 86, 88, 104, 104, 104, 115, 115, 120, 125, 127, 127, 140, 146, 146, 146, 150, 190, 194, 216, 216, 223, 223, 284, 304, 356, 362, 362, 377, 379, 379, 383, 384, 446, 449, 449, 481, 481, 534, 534, 555], "frequencies_at_zone_boundary_cm-1": {"Z": [20, 20, 39, 42, 42, 43, 48, 48, 48, 49, 52, 63, 66, 66, 66, 74, 77, 79, 79, 83, 83, 99, 105, 109, 109, 112, 112, 119, 124, 128, 128, 141, 146, 146, 146, 148, 190, 205, 214, 214, 224, 224, 281, 298, 354, 360, 360, 374, 381, 381, 381, 390, 464, 464, 480, 481, 519, 522, 522, 559], "X": [24, 24, 30, 30, 46, 46, 46, 46, 52, 52, 56, 56, 63, 63, 75, 75, 76, 76, 85, 85, 96, 96, 107, 107, 111, 111, 117, 117, 125, 125, 131, 131, 148, 148, 150, 150, 192, 192, 218, 218, 224, 224, 297, 297, 360, 360, 370, 370, 382, 382, 407, 407, 444, 444, 475, 475, 527, 527, 547, 547], "M": [30, 30, 36, 36, 42, 42, 44, 44, 50, 50, 54, 54, 64, 64, 72, 72, 78, 78, 91, 91, 93, 93, 104, 104, 116, 116, 121, 121, 124, 124, 128, 128, 149, 149, 149, 149, 192, 192, 211, 211, 228, 228, 296, 296, 366, 366, 367, 367, 397, 397, 401, 401, 446, 446, 470, 470, 534, 534, 541, 541], "R": [30, 30, 36, 36, 44, 44, 46, 46, 49, 49, 52, 52, 59, 59, 72, 72, 75, 75, 87, 87, 98, 98, 108, 108, 112, 112, 115, 115, 120, 120, 133, 133, 145, 145, 150, 150, 194, 194, 218, 218, 222, 222, 293, 293, 358, 358, 367, 367, 382, 382, 414, 414, 437, 437, 478, 478, 512, 512, 552, 552], "A": [30, 30, 39, 39, 42, 42, 45, 45, 46, 46, 51, 51, 62, 62, 67, 67, 78, 78, 92, 92, 99, 99, 109, 109, 111, 111, 120, 120, 124, 124, 125, 125, 147, 147, 149, 149, 193, 193, 211, 211, 229, 229, 293, 293, 364, 364, 364, 364, 404, 404, 407, 407, 434, 434, 452, 452, 534, 534, 543, 543]}, "dispersion_cm-1": {"(ζ, 0, 0)": {"ζ = 0": [0, 0, 0, 37, 38, 43, 49, 50, 53, 53, 53, 64, 70, 70, 74, 77, 77, 77, 80, 86, 86, 88, 104, 104, 115, 115, 117, 120, 125, 127, 130, 140, 146, 146, 146, 150, 190, 194, 216, 216, 223, 245, 284, 304, 356, 362, 362, 377, 379, 383, 384, 416, 446, 449, 481, 481, 518, 534, 534, 555], "ζ = 1/4*": [12, 15, 25, 35, 40, 41, 47, 50, 51, 54, 55, 58, 66, 69, 72, 75, 76, 78, 85, 87, 90, 91, 106, 108, 112, 114, 116, 121, 123, 124, 130, 136, 147, 148, 148, 150, 190, 193, 214, 218, 222, 238, 289, 302, 357, 362, 364, 375, 381, 383, 392, 415, 444, 448, 477, 478, 521, 533, 539, 553], "ζ = 1/2": [24, 24, 30, 30, 46, 46, 46, 46, 52, 52, 56, 56, 63, 63, 75, 75, 76, 76, 85, 85, 96, 96, 107, 107, 111, 111, 117, 117, 125, 125, 131, 131, 148, 148, 150, 150, 192, 192, 218, 218, 224, 224, 297, 297, 360, 360, 370, 370, 382, 382, 407, 407, 444, 444, 475, 475, 527, 527, 547, 547]}, "(ζ, ζ, 0)": {"ζ = 0": [0, 0, 0, 37, 38, 43, 49, 50, 53, 53, 53, 64, 70, 70, 74, 77, 77, 77, 80, 86, 86, 88, 104, 104, 115, 115, 117, 120, 125, 127, 130, 140, 146, 146, 146, 150, 190, 194, 216, 216, 223, 245, 284, 304, 356, 362, 362, 377, 379, 383, 384, 416, 446, 449, 481, 481, 518, 534, 534, 555], "ζ = 1/4*": [16, 18, 35, 36, 37, 40, 47, 50, 51, 53, 56, 56, 62, 68, 70, 73, 77, 84, 86, 88, 91, 92, 105, 107, 112, 114, 117, 119, 122, 124, 131, 134, 146, 149, 150, 150, 191, 193, 213, 220, 225, 229, 291, 301, 359, 363, 365, 373, 386, 387, 394, 411, 443, 449, 474, 476, 524, 534, 539, 550], "ζ = 1/2": [30, 30, 36, 36, 42, 42, 44, 44, 50, 50, 54, 54, 64, 64, 72, 72, 78, 78, 91, 91, 93, 93, 104, 104, 116, 116, 121, 121, 124, 124, 128, 128, 149, 149, 149, 149, 192, 192, 211, 211, 228, 228, 296, 296, 366, 366, 367, 367, 397, 397, 401, 401, 446, 446, 470, 470, 534, 534, 541, 541]}, "(0, 0, ζ)": {"ζ = 0": [0, 0, 0, 37, 37, 43, 49, 50, 53, 53, 53, 64, 70, 70, 76, 77, 77, 77, 80, 86, 86, 88, 104, 104, 104, 115, 115, 120, 125, 127, 127, 140, 146, 146, 146, 150, 194, 209, 216, 216, 223, 223, 284, 304, 356, 362, 362, 377, 379, 379, 383, 387, 449, 449, 481, 481, 520, 534, 534, 555], "ζ = 1/4*": [15, 15, 26, 39, 39, 46, 46, 49, 51, 51, 54, 63, 68, 68, 70, 75, 78, 78, 78, 84, 84, 94, 104, 108, 108, 112, 112, 120, 125, 128, 128, 140, 146, 146, 147, 148, 192, 207, 215, 215, 224, 224, 283, 301, 355, 361, 361, 375, 380, 380, 382, 389, 456, 456, 481, 481, 520, 529, 529, 557], "ζ = 1/2": [20, 20, 39, 42, 42, 43, 48, 48, 48, 49, 52, 63, 66, 66, 66, 74, 77, 79, 79, 83, 83, 99, 105, 109, 109, 112, 112, 119, 124, 128, 128, 141, 146, 146, 146, 148, 190, 205, 214, 214, 224, 224, 281, 298, 354, 360, 360, 374, 381, 381, 381, 390, 464, 464, 480, 481, 519, 522, 522, 559]}}, "density_of_states": {"bin_width_cm-1": 40, "percent_of_modes": [7, 22, 17, 13, 3, 7, 0, 3, 2, 9, 3, 5, 2, 5]}, "mean_frequency_cm-1": 199, "mean_frequency_by_element_cm-1": {"Ag": 87, "Pb": 90, "O": 352, "Cl": 135}, "debye_temperature_of_the_mean_frequency_K": 381, "widest_gap_cm-1": 50, "branch_groups": [{"branches": 36, "range_cm-1": [0, 152], "kinetic_energy_percent": {"Pb": 65, "Ag": 15, "Cl": 12}}, {"branches": 6, "range_cm-1": [190, 245], "kinetic_energy_percent": {"O": 62, "Cl": 28}}, {"branches": 2, "range_cm-1": [281, 304], "kinetic_energy_percent": {"O": 93}}, {"branches": 8, "range_cm-1": [354, 419], "kinetic_energy_percent": {"O": 97}}, {"branches": 8, "range_cm-1": [431, 559], "kinetic_energy_percent": {"O": 97}}], "zero_point_energy_meV_per_atom": 37.0, "vibrational_free_energy_meV_per_atom": {"50 K": 36, "100 K": 30, "200 K": 7, "298 K": -26, "600 K": -168, "1000 K": -414}, "vibrational_entropy_J_per_K_mol_atoms": {"50 K": 7.0, "100 K": 15.5, "200 K": 27.8, "298 K": 36.3, "600 K": 52.7, "1000 K": 65.2}, "isochoric_heat_capacity_J_per_K_mol_atoms": {"50 K": 9.6, "100 K": 15.0, "200 K": 20.2, "298 K": 22.3, "600 K": 24.2, "1000 K": 24.7}, "isochoric_specific_heat_at_298_K_J_per_g_K": 0.216, "mean_on_site_force_constant_N_per_m": {"Ag": 62, "Pb": 154, "O": 134, "Cl": 43}, "rms_displacement_along_one_axis_at_298_K_Å": {"Ag": 0.138, "Pb": 0.119, "O": 0.138, "Cl": 0.141}, "rms_displacement_along_one_axis_at_0_K_Å": {"Ag": 0.048, "Pb": 0.037, "O": 0.066, "Cl": 0.064}, "rms_displacement_by_axis_at_298_K_Å": {"Ag": {"c": 0.133, "perpendicular to c": 0.14}, "Pb": {"c": 0.12, "perpendicular to c": 0.118}, "O": {"c": 0.147, "perpendicular to c": 0.134}, "Cl": {"c": 0.121, "perpendicular to c": 0.15}}}, "structure": {"origin_choice": 2, "cell": {"a": 8.156, "c": 6.251}, "sites": [["Ag", "2c", 0.25, 0.25, 0.0873], ["Pb", "8g", 0.063, 0.603, 0.2357], ["O", "8g", 0.0069, 0.8412, 0.081], ["Cl", "2c", 0.25, 0.25, 0.4943]], "relaxed_in": "r²SCAN+rVV10", "starting_structure": "a measured one from the Crystallography Open Database"}, "ground_state": {"method": "r²SCAN+rVV10", "program": "dft", "energy_above_hull_meV_per_atom": 11, "magnetic_order": "none"}, "notes_on_the_results": {"notes": ["The optical frequencies at Γ are without the shift of the longitudinal modes, which takes none above the highest.", "The zone's boundary is listed only where a wave doubles the cell. The softest mode there has 75% of its kinetic energy on Pb and 18% on Ag, and moves the atoms mostly perpendicular to c. Ag moves furthest.", "The displacements are rough, since they rest on long waves that slide layers, chains or molecules past one another."]}, "run_times": {"this_property": ["r²SCAN+rVV10 single point (20 atoms, 64 k-points): 32 s on 4 vCPUs (AMD EPYC).", "r²SCAN+rVV10 single point, 72 runs: from 17 s (20 atoms, 64 k-points) to 71 s (40 atoms, 32 k-points) on 16 vCPUs (AMD EPYC), summing to 45 min.", "r²SCAN DFPT permittivity and Born charges with their ground state (20 atoms, 48 k-points, further k-points of its own for the field's response): 18 s on 16 vCPUs (AMD EPYC).", "phonopy, phonon spectrum and thermal properties from given force constants (20 atoms): 5 s on 4 vCPUs (AMD EPYC).", "phonopy, phonon density of states from given force constants (20 atoms): 3 s on 4 vCPUs (AMD EPYC).", "phonopy, phonon dispersion from given force constants (20 atoms): 2 s on 4 vCPUs (AMD EPYC).", "Together these used 12 vCPU-hours."]}}